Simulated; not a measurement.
{"material": "Sr₀.₅Pb₀.₅Zr₀.₇₅Ti₀.₂₅O₃/KNbO₃ on KTa₀.₇₅Nb₀.₂₅O₃(001)", "family": "junctions of perovskite oxides", "design": {"substrate": "KTa0.75Nb0.25O3", "face": "001", "first": "Sr0.5Pb0.5Zr0.75Ti0.25O3", "second": "KNbO3"}, "junction": "Sr₀.₅Pb₀.₅Zr₀.₇₅Ti₀.₂₅O₃/KNbO₃ on KTa₀.₇₅Nb₀.₂₅O₃(001)", "structure": "perovskite", "substrate": "KTa₀.₇₅Nb₀.₂₅O₃", "face": "(001)", "method": {"program": "dft", "version": "0.2.0 for most permittivities and relaxations of superlattices", "settings": "PAW at 520 eV. Each layer is relaxed in r²SCAN as a strained bulk crystal. Its band edges are those of a dielectric-dependent hybrid, which is PBE0 with its share of exact exchange set once to the inverse of the layer's electronic permittivity in r²SCAN. r²SCAN adds the shifts from a finer k-mesh and from spin–orbit coupling. The potentials at the atoms of an r²SCAN superlattice line up the two layers, whose middles are held while the interfaces relax, and the barriers are the mean of its two interfaces'."}, "check_against_measurements": {"summary": "The barrier for holes was compared with five measured junctions (Schafranek et al., 2011; Treske et al., 2015; Baniecki et al., 2017; Kim et al., 2019; Hoffmann et al., 2026), which are too few for a verdict. Two of the five are photoemission values that their authors think 0.3 and 0.4 eV too small, and two more junctions were left out since laboratories disagree. Its mean error was 0.58 eV in a value, more than the measured values' mean size of 0.34 eV, and 0.43 eV in a change between two junctions, which beats predicting no change (0.73 eV) only through one of the five. Two barriers calculated as 1.1 eV were measured as 0.16 and 0.30 eV, and one calculated as −0.54 eV as 0.15 eV. HSE06, which hadn't been chosen beforehand, did better on the same five, with 0.37 eV in a value and 0.16 eV in a change. The barrier for electrons did worse than predicting no change, with a mean error of 1.2 eV on six junctions, whose values were derived from valence offsets and gaps, or from tunnelling fits that their authors call underestimates (Kim et al., 2017 and 2019; Cho et al., 2021). Alloys and the gaps are unchecked.", "properties": {"barrier for holes": {"bar": "missed, with too few cases, an error in a change of 0.43 eV, against a bar of 0.35 and 0.73 for predicting no change, and an error in a value of 0.58 eV, against a bar of 0.17", "least_change_taken_as_resolved": "0.75 eV"}}, "failed": {"barrier for electrons": "an error in a change of 0.83 eV, against a bar of 0.13 and 0.27 for predicting no change"}}, "warnings": "An alloy is one small ordered cell, the interfaces are undoped, and the atoms don't vibrate. Whether a layer could be grown, or would relax its strain, separate or take another structure, is untested. Each bulk layer keeps a centre of inversion, so a ferroelectric is calculated unpolarised. The superlattice's free planes can polarise. In five junctions with a titanate, barring their moves in the plane changed the r²SCAN line-up by up to 0.05 eV. Relaxed in the DFT code's r²SCAN, eleven alloys' lattice constants lay from 0.1% below to 0.8% above the interpolated ones, so an alloy's strains can be out by that much. Two B cations in equal amounts are in rock-salt order, whose gap may be far from a random alloy's. The layers share an AO plane at one interface and a BO₂ plane at the other, and the barriers are the mean of the two. Those planes leave no charge even where the cations' valences differ, so any electron gas is left out.", "definitions": "The barrier for electrons is the second layer's conduction edge less the first's, and that for holes is the first's valence edge less the second's. Of the four methods, the last is the result, and the only one that the check against measurements speaks of. The substrate only sets the lattice in the plane. Strain is positive under tension, against a lattice that in an alloy is interpolated linearly between calculated ones.", "barriers_from_the_first_layer_into_the_second_eV": {"r²SCAN": {"electrons": -1.357, "holes": 0.775}, "HSE06": {"electrons": -1.577, "holes": 1.037}, "dielectric-dependent hybrid": {"electrons": -1.544, "holes": 0.91}, "that hybrid with spin–orbit coupling": {"electrons": -1.57, "holes": 0.909}}, "calculated_alignment": "staggered (type II)", "layers": [{"material": "Sr₀.₅Pb₀.₅Zr₀.₇₅Ti₀.₂₅O₃", "is_an_ordered_model_of_an_alloy": true, "strains_along_the_cell_vectors_in_the_plane_percent": [-1.96, -1.96], "principal_strains_in_the_plane_percent": [-1.96, -1.96], "strain_along_the_growth_percent": 2.14, "mean_bonds_A": {"Zr–O": 2.084, "Ti–O": 1.976}, "mean_B_O_B_angles_degrees": {"in the plane": 157.8, "across the plane": 166.4}, "electronic_permittivity_r2scan": 5.37, "share_of_exact_exchange": 0.186, "orbitals_of_the_edges_r2scan": {"valence": {"O 2p": 0.757, "Pb 6s": 0.234}, "conduction": {"O 2p": 0.014, "Zr 4d": 0.263, "Ti 3d": 0.71, "Pb 6p": 0.008}}, "gap_eV": {"r²SCAN": 2.532, "HSE06": 3.372, "dielectric-dependent hybrid": 3.58, "that hybrid with spin–orbit coupling": 3.562}, "structure_before_relaxing_A": {"symbols": ["O", "O", "O", "O", "O", "O", "O", "O", "O", "O", "O", "O", "Zr", "Zr", "Zr", "Ti", "Sr", "Pb", "Sr", "Pb"], "cell": [[5.645, 0.0, 0.0], [0.0, 5.645, 0.0], [0.0, 0.0, 8.240415]], "positions": [[1.270125, 1.552375, -0.206011], [4.092625, 1.270125, 0.206011], [1.552375, 4.374875, -0.206011], [4.374875, 4.092625, 0.206011], [0.282249, 0.0, 2.060104], [2.540251, 2.8225, 2.060104], [1.552375, 1.270125, 4.326219], [4.374875, 1.552375, 3.914196], [1.270125, 4.092625, 4.326219], [4.092625, 4.374875, 3.914196], [-0.282249, 0.0, 6.180311], [3.104749, 2.8225, 6.180311], [0.0, 0.0, 0.0], [2.8225, 2.8225, 0.0], [0.0, 0.0, 4.120207], [2.8225, 2.8225, 4.120207], [2.8225, 0.0, 2.060104], [0.0, 2.8225, 2.060104], [2.8225, 0.0, 6.180311], [0.0, 2.8225, 6.180311]]}, "structure_after_relaxing_A": {"symbols": ["O", "O", "O", "O", "O", "O", "O", "O", "O", "O", "O", "O", "Zr", "Zr", "Zr", "Ti", "Sr", "Pb", "Sr", "Pb"], "cell": [[5.645, 0.0, 0.0], [0.0, 5.645, 0.0], [-0.053814, -0.034258, 8.317275]], "positions": [[0.994084, 1.74236, 8.30425], [3.866838, 1.047394, 0.190898], [1.724348, 4.563349, 8.126377], [4.597102, 3.868382, 0.013025], [0.168975, -0.182001, 2.084807], [2.610327, 2.954959, 2.137821], [1.599078, 1.27122, 4.172634], [4.269189, 1.552506, 3.942036], [1.321997, 4.058236, 4.375239], [3.992108, 4.339523, 4.144641], [5.422211, 0.147744, 6.232468], [2.980859, 2.655783, 6.179454], [0.0, -0.0, 0.0], [2.8225, 2.8225, -0.0], [-0.026907, -0.017129, 4.158638], [2.795593, 2.805371, 4.158638], [2.796451, -0.019516, 2.184215], [0.07146, 2.859553, 2.101141], [2.794736, -0.014742, 6.13306], [-0.125274, 2.751189, 6.216134]]}}, {"material": "KNbO₃", "is_an_ordered_model_of_an_alloy": false, "strains_along_the_cell_vectors_in_the_plane_percent": [-0.12, -0.12], "principal_strains_in_the_plane_percent": [-0.12, -0.12], "strain_along_the_growth_percent": 0.05, "mean_bonds_A": {"Nb–O": 1.997}, "mean_B_O_B_angles_degrees": {"in the plane": 180.0, "across the plane": 180.0}, "electronic_permittivity_r2scan": 5.73, "share_of_exact_exchange": 0.175, "orbitals_of_the_edges_r2scan": {"valence": {"O 2p": 1.0}, "conduction": {"Nb 4d": 1.0}}, "gap_eV": {"r²SCAN": 1.951, "HSE06": 2.832, "dielectric-dependent hybrid": 2.946, "that hybrid with spin–orbit coupling": 2.901}, "structure_before_relaxing_A": {"symbols": ["O", "O", "O", "O", "O", "O", "O", "O", "O", "O", "O", "O", "Nb", "Nb", "Nb", "Nb", "K", "K", "K", "K"], "cell": [[5.645, 0.0, 0.0], [0.0, 5.645, 0.0], [0.0, 0.0, 7.997945]], "positions": [[1.270125, 1.552375, -0.199977], [4.092625, 1.270125, 0.199977], [1.552375, 4.374875, -0.199977], [4.374875, 4.092625, 0.199977], [0.28221, 0.0, 1.999486], [2.54029, 2.8225, 1.999486], [1.270125, 1.552375, 4.198949], [4.092625, 1.270125, 3.798995], [1.552375, 4.374875, 4.198949], [4.374875, 4.092625, 3.798995], [-0.28221, 0.0, 5.998459], [3.10471, 2.8225, 5.998459], [0.0, 0.0, 0.0], [2.8225, 2.8225, 0.0], [0.0, 0.0, 3.998972], [2.8225, 2.8225, 3.998972], [2.8225, 0.0, 1.999486], [0.0, 2.8225, 1.999486], [2.8225, 0.0, 5.998459], [0.0, 2.8225, 5.998459]]}, "structure_after_relaxing_A": {"symbols": ["O", "O", "O", "O", "O", "O", "O", "O", "O", "O", "O", "O", "Nb", "Nb", "Nb", "Nb", "K", "K", "K", "K"], "cell": [[5.645, 0.0, 0.0], [0.0, 5.645, 0.0], [0.0, 0.0, 7.996031]], "positions": [[1.411329, 1.411177, 7.996079], [4.233829, 1.411323, -4.7e-05], [1.411171, 4.233677, 7.996079], [4.233671, 4.233823, -4.7e-05], [-5.6e-05, -0.000391, 1.999008], [2.822556, 2.822109, 1.999008], [1.411329, 1.411177, 3.997968], [4.233829, 1.411323, 3.998063], [1.411171, 4.233677, 3.997968], [4.233671, 4.233823, 3.998063], [5.645056, 0.000391, 5.997024], [2.822444, 2.822891, 5.997024], [0.0, 0.0, 0.0], [2.8225, 2.8225, 0.0], [0.0, 0.0, 3.998016], [2.8225, 2.8225, 3.998016], [2.82243, -0.000299, 1.999008], [7e-05, 2.822201, 1.999008], [2.82257, 0.000299, 5.997024], [-7e-05, 2.822799, 5.997024]]}}], "superlattice": {"thicknesses_A": {"KNbO₃": 22.0, "Sr₀.₅Pb₀.₅Zr₀.₇₅Ti₀.₂₅O₃": 27.0}, "atoms_held": [1, 3, 6, 8, 11, 14, 17, 20, 23, 26, 29, 31, 34, 36, 39, 42, 45, 48, 51, 53, 56, 59, 63, 66, 70, 73, 76, 79, 82, 85, 89, 92, 95, 98, 102, 105, 108, 111, 115, 118], "structure_before_relaxing_A": {"symbols": ["O", "O", "O", "O", "O", "O", "O", "O", "O", "O", "O", "O", "O", "O", "O", "O", "O", "O", "O", "O", "O", "O", "O", "O", "O", "O", "O", "O", "O", "O", "O", "O", "O", "Nb", "Nb", "Nb", "Nb", "Nb", "Nb", "Nb", "Nb", "Nb", "Nb", "Nb", "K", "K", "K", "K", "K", "K", "K", "K", "K", "K", "K", "O", "O", "O", "O", "O", "O", "O", "O", "O", "O", "O", "O", "O", "O", "O", "O", "O", "O", "O", "O", "O", "O", "O", "O", "O", "O", "O", "O", "O", "O", "O", "O", "O", "O", "O", "O", "O", "O", "O", "Zr", "Zr", "Zr", "Zr", "Zr", "Zr", "Zr", "Zr", "Zr", "Zr", "Ti", "Ti", "Ti", "Sr", "Sr", "Sr", "Pb", "Pb", "Pb", "Sr", "Sr", "Sr", "Sr", "Pb", "Pb", "Pb"], "cell": [[5.645, 0.0, 0.0], [0.0, 5.645, 0.0], [-0.174896, -0.111338, 49.020229]], "positions": [[1.411329, 1.411177, 4.8e-05], [1.411329, 1.411177, 7.996079], [1.411329, 1.411177, 15.99211], [4.233829, 1.411323, 7.995984], [4.233829, 1.411323, 15.992015], [1.411171, 4.233677, 4.8e-05], [1.411171, 4.233677, 7.996079], [1.411171, 4.233677, 15.99211], [4.233671, 4.233823, 7.995984], [4.233671, 4.233823, 15.992015], [-5.6e-05, -0.000391, 1.999008], [-5.6e-05, -0.000391, 9.995039], [-5.6e-05, -0.000391, 17.99107], [2.822556, 2.822109, 1.999008], [2.822556, 2.822109, 9.995039], [2.822556, 2.822109, 17.99107], [1.411329, 1.411177, 3.997968], [1.411329, 1.411177, 11.993999], [1.411329, 1.411177, 19.99003], [4.233829, 1.411323, 3.998063], [4.233829, 1.411323, 11.994094], [4.233829, 1.411323, 19.990125], [1.411171, 4.233677, 3.997968], [1.411171, 4.233677, 11.993999], [1.411171, 4.233677, 19.99003], [4.233671, 4.233823, 3.998063], [4.233671, 4.233823, 11.994094], [4.233671, 4.233823, 19.990125], [5.6e-05, 0.000391, 5.997024], [5.6e-05, 0.000391, 13.993055], [2.822444, 2.822891, 5.997024], [2.822444, 2.822891, 13.993055], [2.822444, 2.822891, 21.989086], [-0.0, -0.0, -0.0], [-0.0, -0.0, 7.996031], [-0.0, -0.0, 15.992062], [2.8225, 2.8225, 7.996031], [2.8225, 2.8225, 15.992062], [-0.0, -0.0, 3.998016], [-0.0, -0.0, 11.994047], [-0.0, -0.0, 19.990078], [2.8225, 2.8225, 3.998016], [2.8225, 2.8225, 11.994047], [2.8225, 2.8225, 19.990078], [2.82243, -0.000299, 1.999008], [2.82243, -0.000299, 9.995039], [2.82243, -0.000299, 17.99107], [7e-05, 2.822201, 1.999008], [7e-05, 2.822201, 9.995039], [7e-05, 2.822201, 17.99107], [2.82257, 0.000299, 5.997024], [2.82257, 0.000299, 13.993055], [-7e-05, 2.822799, 5.997024], [-7e-05, 2.822799, 13.993055], [-7e-05, 2.822799, 21.989086], [1.034444, 1.768053, 24.055379], [0.98063, 1.733795, 32.372654], [0.926816, 1.699537, 40.689929], [3.853384, 1.038829, 24.259302], [3.79957, 1.004571, 32.576577], [3.745756, 0.970313, 40.893852], [3.866838, 1.047394, 0.190898], [1.764708, 4.589042, 23.877506], [1.710894, 4.554784, 32.194781], [1.65708, 4.520526, 40.512056], [4.583648, 3.859817, 24.081429], [4.529834, 3.825559, 32.398704], [4.47602, 3.791301, 40.715979], [4.597102, 3.868382, 0.013025], [0.155521, 5.454434, 26.153211], [0.101707, 5.420176, 34.470486], [0.047893, 5.385918, 42.787761], [2.596873, 2.946394, 26.206225], [2.543059, 2.912136, 34.5235], [2.489245, 2.877878, 42.840775], [1.585624, 1.262655, 28.241038], [1.53181, 1.228397, 36.558313], [1.477996, 1.194139, 44.875588], [4.255735, 1.543941, 28.01044], [4.201921, 1.509683, 36.327715], [4.148107, 1.475425, 44.64499], [1.308543, 4.049671, 28.443643], [1.254729, 4.015413, 36.760918], [1.200915, 3.981155, 45.078193], [3.978654, 4.330958, 28.213045], [3.92484, 4.2967, 36.53032], [3.871026, 4.262442, 44.847595], [5.462571, 0.173437, 21.983597], [5.408757, 0.139179, 30.300872], [5.354943, 0.104921, 38.618147], [5.301129, 0.070663, 46.935422], [2.967405, 2.647218, 30.247858], [2.913591, 2.61296, 38.565133], [2.859777, 2.578702, 46.882408], [-0.013454, -0.008565, 24.068404], [-0.067268, -0.042823, 32.385679], [-0.121082, -0.077081, 40.702954], [2.809046, 2.813935, 24.068404], [2.755232, 2.779677, 32.385679], [2.701418, 2.745419, 40.702954], [2.8225, 2.8225, -0.0], [-0.040361, -0.025694, 28.227042], [-0.094175, -0.059952, 36.544317], [-0.147989, -0.09421, 44.861592], [2.782139, 2.796806, 28.227042], [2.728325, 2.762548, 36.544317], [2.674511, 2.72829, 44.861592], [2.782997, -0.028081, 26.252619], [2.729183, -0.062339, 34.569894], [2.675369, -0.096597, 42.887169], [0.058006, 2.850988, 26.169545], [0.004192, 2.81673, 34.48682], [-0.049622, 2.782472, 42.804095], [2.835096, 0.010951, 21.884189], [2.781282, -0.023307, 30.201464], [2.727468, -0.057565, 38.518739], [2.673654, -0.091823, 46.836014], [5.506272, 2.742624, 30.284538], [5.452458, 2.708366, 38.601813], [5.398644, 2.674108, 46.919088]]}, "structure_after_relaxing_A": {"symbols": ["O", "O", "O", "O", "O", "O", "O", "O", "O", "O", "O", "O", "O", "O", "O", "O", "O", "O", "O", "O", "O", "O", "O", "O", "O", "O", "O", "O", "O", "O", "O", "O", "O", "Nb", "Nb", "Nb", "Nb", "Nb", "Nb", "Nb", "Nb", "Nb", "Nb", "Nb", "K", "K", "K", "K", "K", "K", "K", "K", "K", "K", "K", "O", "O", "O", "O", "O", "O", "O", "O", "O", "O", "O", "O", "O", "O", "O", "O", "O", "O", "O", "O", "O", "O", "O", "O", "O", "O", "O", "O", "O", "O", "O", "O", "O", "O", "O", "O", "O", "O", "O", "Zr", "Zr", "Zr", "Zr", "Zr", "Zr", "Zr", "Zr", "Zr", "Zr", "Ti", "Ti", "Ti", "Sr", "Sr", "Sr", "Pb", "Pb", "Pb", "Sr", "Sr", "Sr", "Sr", "Pb", "Pb", "Pb"], "cell": [[5.645, 0.0, 0.0], [0.0, 5.645, 0.0], [-0.174896, -0.111338, 49.020229]], "positions": [[1.21452, 1.543201, -0.165056], [1.411329, 1.411177, 7.996079], [1.407036, 1.44401, 15.989164], [4.233829, 1.411323, 7.995984], [4.23518, 1.446337, 15.998245], [1.56669, 4.466263, -0.226382], [1.411171, 4.233677, 7.996079], [1.411148, 4.270736, 15.982839], [4.233671, 4.233823, 7.995984], [4.234192, 4.266645, 15.988033], [0.027951, -0.02091, 1.964091], [-5.6e-05, -0.000391, 9.995039], [-0.003765, -0.004953, 17.988315], [2.809662, 2.821104, 2.039521], [2.822556, 2.822109, 9.995039], [2.794572, 2.844199, 17.980437], [1.412442, 1.369808, 4.00257], [1.411329, 1.411177, 11.993999], [1.419822, 1.370196, 20.013275], [4.245528, 1.376664, 3.987932], [4.233829, 1.411323, 11.994094], [4.201169, 1.400391, 19.94724], [1.401941, 4.203272, 4.013495], [1.411171, 4.233677, 11.993999], [1.387406, 4.230649, 20.040651], [4.237591, 4.211648, 3.99952], [4.233671, 4.233823, 11.994094], [4.167553, 4.266058, 20.008857], [-0.001923, -0.006724, 5.994296], [5.6e-05, 0.000391, 13.993055], [2.826719, 2.805966, 6.011147], [2.822444, 2.822891, 13.993055], [2.840858, 2.745493, 21.938696], [-0.006824, 0.011486, 0.00973], [0.0, 0.0, 7.996031], [0.001826, -0.115173, 15.980816], [2.8225, 2.8225, 7.996031], [2.822451, 2.708135, 15.995371], [0.003605, 0.113946, 4.024155], [0.0, 0.0, 11.994047], [0.098295, 0.001119, 19.980894], [2.822095, 2.945849, 3.975346], [2.8225, 2.8225, 11.994047], [2.926649, 2.821745, 20.003521], [2.820795, 0.03165, 2.005816], [2.82243, -0.000299, 9.995039], [2.842689, -0.026863, 17.965189], [-0.002742, 2.845481, 2.00144], [7e-05, 2.822201, 9.995039], [0.022951, 2.795984, 17.982159], [2.82442, 0.026611, 6.008979], [2.82257, 0.000299, 13.993055], [-0.000115, 2.849264, 6.009351], [-7e-05, 2.822799, 13.993055], [0.038148, 2.840415, 22.020807], [1.085721, 1.717265, 24.204812], [0.98063, 1.733795, 32.372654], [0.931459, 1.696448, 40.684226], [3.875847, 1.060813, 24.142609], [3.79957, 1.004571, 32.576577], [3.74417, 0.968586, 40.879919], [4.086786, 1.185548, -0.088325], [1.764129, 4.585105, 23.894802], [1.710894, 4.554784, 32.194781], [1.65817, 4.521434, 40.5312], [4.530951, 3.919226, 24.209787], [4.529834, 3.825559, 32.398704], [4.475338, 3.793113, 40.706542], [4.459931, 4.097286, -0.146208], [0.146486, 5.472704, 26.166246], [0.101707, 5.420176, 34.470486], [0.019804, 5.397356, 42.790543], [2.621774, 2.946343, 26.239229], [2.543059, 2.912136, 34.5235], [2.514623, 2.852512, 42.836805], [1.589461, 1.265705, 28.253667], [1.53181, 1.228397, 36.558313], [1.521816, 1.141756, 44.867575], [4.255518, 1.543733, 28.031401], [4.201921, 1.509683, 36.327715], [4.202728, 1.532193, 44.715843], [1.315065, 4.055674, 28.458353], [1.254729, 4.015413, 36.760918], [1.118313, 3.903753, 45.013207], [3.980735, 4.335745, 28.233228], [3.92484, 4.2967, 36.53032], [3.816958, 4.311349, 44.843048], [5.536002, 0.029021, 21.925309], [5.41195, 0.146271, 30.307751], [5.354943, 0.104921, 38.618147], [5.390107, -0.028728, 46.940205], [2.963893, 2.646936, 30.257239], [2.913591, 2.61296, 38.565133], [2.800067, 2.655707, 46.834114], [0.005264, -0.008257, 24.087512], [-0.067268, -0.042823, 32.385679], [-0.122955, -0.07319, 40.701438], [2.809372, 2.832376, 24.152803], [2.755232, 2.779677, 32.385679], [2.704158, 2.743886, 40.692082], [2.817643, 2.832148, -0.071292], [-0.036627, -0.02681, 28.234037], [-0.094175, -0.059952, 36.544317], [-0.153435, -0.087654, 44.872065], [2.784813, 2.798341, 28.25598], [2.728325, 2.762548, 36.544317], [2.662587, 2.735682, 44.845535], [2.795362, -0.013141, 26.240127], [2.729183, -0.062339, 34.569894], [2.669895, -0.094249, 42.866596], [0.044514, 2.846838, 26.185486], [0.004192, 2.81673, 34.48682], [-0.054318, 2.793131, 42.802461], [2.891257, 0.035115, 21.993557], [2.785562, -0.020993, 30.2047], [2.727468, -0.057565, 38.518739], [2.655713, -0.097757, 46.874316], [5.516305, 2.740419, 30.284894], [5.452458, 2.708366, 38.601813], [5.399921, 2.701689, 46.853776]]}}, "run_times": ["r²SCAN relaxation of a strained layer in the DFT code, 4 runs (20 atoms): 25 to 115 s each on 16 vCPUs (Intel Xeon).", "r²SCAN bands and permittivity of a strained layer in the DFT code, 2 runs (20 atoms): 92 to 104 s each on 16 vCPUs (AMD EPYC, Intel Xeon).", "r²SCAN, HSE06, dielectric-dependent hybrid and spin–orbit levels of a strained layer in the DFT code, 2 runs (20 atoms): 173 to 344 s each on 16 vCPUs (Intel Xeon).", "r²SCAN relaxation of the superlattice (120 atoms): 314 s on 16 vCPUs (Intel Xeon)."]}